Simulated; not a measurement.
{"fragment": "Al(CH2CHCH2)Cl", "formula": "AlC3H5Cl", "face": "IrAl(110)", "about": "Part of a network of reactions for the thermal atomic layer deposition of IrAl on itself. The slab was cut from the crystal at rev-vdW-DF2's lattice (a = 3.006 Å), and is 6.5 Å thick, with its lowest 50% of atoms held and Al and Ir outermost. In rev-vdW-DF2 it had the lowest surface energy, by only 1 to 3%, of 8 endings of 5 low-index faces that aren't polar, each in its smallest cell, at chemical potentials midway between those of the film's equilibria with its two neighbouring solids. In rev-vdW-DF2's tests of this slab with Cl, CO and an adatom, a finer k-mesh than the energies' moved an energy of adsorption by up to 0.04 eV (2.2%), a wider cell (where the site was the same) by 0.02 eV (1.0%), and more held layers by 0.08 eV (4.1%), where the percentages are of those energies' mean size.", "method": "Plane-wave PAW DFT. rev-vdW-DF2 made the structures and vibrations, from starts that learned potentials proposed, and r²SCAN+rVV10, optB88-vdW and RPBE are single points on those structures. optB88-vdW is close kin to rev-vdW-DF2, so their agreement shows little, and RPBE has no dispersion, so it binds large fragments too weakly. A star marks what is adsorbed. Each fragment is alone in its cell on a clean face, where a film that grows is crowded and rough. Energies are electronic, with no zero-point energy unless they say so. The slab is Al32Ir32, with its lowest 32 atoms held, in a cell of 1.02 nm² by 22.5 Å, with a dipole correction. Its k-mesh is 2×2 shifted for structures and 3×3 for energies, which are extrapolated from a Gaussian smearing of 0.2 eV. Each energy had a search for lower electronic states. rev-vdW-DF2's also tested for a magnet, and the other methods have spin only where it found one. Free molecules and solids were relaxed in rev-vdW-DF2 too, in cells and meshes of their own, and each method has one cutoff for them and the slab. Atoms count as bonded within 1.22 times the sum of their covalent radii plus 0.1 Å, and hollows of different stacking aren't told apart. Wavenumbers are with the slab held still, so by the reduced mass the stretch of a bond to one of its atoms is too low, by up to about half where that atom is much the lighter.", "search": "The learned potential PET-MAD relaxed 112 starts, which were made by docking it at random sites. It then tried 96 changes to the lowest. Another learned potential relaxed 144 more starts. DFT relaxed 5 of the proposed structures.", "known_errors": ["Against 9 binding energies of H, O and small molecules on Ru, Rh and Ir, derived from measurements, the mean absolute error was 0.33 eV (29% of the mean size) in rev-vdW-DF2, 0.49 (43%) in r²SCAN+rVV10, 0.33 (29%) in optB88-vdW and 0.29 (25%) in RPBE. In rev-vdW-DF2, all of them were too strong. RPBE's error is mostly that of NH₃ and two alkanes, which it binds too weakly or not at all. In rev-vdW-DF2, 7 differences between them of over 0.2 eV (0.61 on average) were 25% off, and 100% had the right sign. So rev-vdW-DF2 missed our pass mark (0.2 eV and 25%, with differences under 50% off and 85% right in sign). Trends between faces are barely tested. No measured case had a halogen, a precursor or a large ligand, or was on Mo or a compound.", "In all 26 whole reactions that were checked against tabulated enthalpies (of metal halides, carbonyls and RuO₄), all four methods put the way from the gaseous precursor to the film too far uphill, by a mean 1.6 to 1.9 eV a molecule (47% to 57% of the mean size). Their spread doesn't show this error, and how it's shared among the steps is unknown.", "A random 75 early fragments were searched again, about three times as hard and from another seed. In rev-vdW-DF2 that found a state over 0.1 eV lower (3% of a mean formation energy) in 6 of them, by at most 0.8 eV. The larger ones among them had had about 50 to 65 starts on PET-MAD, where later ones have 112."], "first_starts_that_became_something_else_on_PET-MAD": {"AlCl* + CH2CHCH2*": 7, "Al(CH2CHCH2)* + Cl*": 3, "Al* + CH2CHCH2* + Cl*": 2}, "formation_energy_eV": {"reaction": "Al(solid) + 3 CH4(g) + HCl(g) → Al(CH2CHCH2)Cl* + 4 H2(g)", "rev-vdW-DF2": -0.55, "r²SCAN+rVV10": -0.58, "optB88-vdW": -0.64, "RPBE": 0.87, "range": "1.51 eV, 229% of their mean size (0.09 eV without RPBE)", "signs": "differ, but only by RPBE's"}, "in_rev-vdW-DF2": {"bonded": "Al to 2 Al and 2 Ir; C to 1 Ir (×2)", "bonds_to_the_slab_Å": {"Al1–Ir(s)": [2.52, 2.61], "Al1–Al(s)": [2.65, 3.17], "C5–Ir(s)": [2.29], "C7–Ir(s)": [2.2]}, "own_bonds_Å": {"Al1–C2": 2.09, "C2–C5": 1.51, "C5–C7": 1.43, "Al1–Cl10": 2.14}, "bader_charge_e": 0.49, "bader_charges_e": {"Al1": 2.11, "C2": -0.68, "C5": -0.11, "C7": -0.12, "Cl10": -0.82}, "work_function_eV": {"clean": 5.22, "with_it": 5.18}, "d_band_centre_of_the_bonded_atoms_when_clean_eV": -1.69, "largest_move_of_a_slab_atom_Å": 0.18, "wavenumbers_cm-1": "50 60 108 122 142 180 200 240 320 354 440 503 539 587 792 891 949 990 1019 1044 1162 1186 1319 1369 1424 2873 2936 2952 2992 3071", "poses_and_their_eV_above_it_on_the_structures_mesh": [["Al to 2 Al and 2 Ir; C to 1 Ir (×2)", 0.0], ["Al to 2 Al and 2 Ir; C to 1 Ir", 0.1], ["Al to 1 Ir; C to 1 Ir (×2)", 0.3]], "structure_Å": "Al1 0.00 0.00 1.84; C2 1.51 -1.31 2.46; H3 2.51 -0.86 2.46; H4 1.17 -1.32 3.51; C5 1.58 -2.76 2.02; H6 0.65 -3.31 2.23; C7 2.76 -3.56 2.07; H8 3.68 -3.07 2.42; H9 2.66 -4.59 2.41; Cl10 -0.94 0.85 3.56; Al(s) 1.54 -0.89 -0.12; Al(s) -2.04 1.56 -0.01; Ir(s) 0.60 1.55 -0.17; Ir(s) -1.15 -0.90 -0.21; Ir(s) 2.33 -3.32 -0.07"}, "run_times": ["a search for a fragment's poses with the learned potential PET-MAD (74 atoms): 588 s on 16 vCPUs (Intel Xeon).", "relaxations with a learned potential, and not DFT (74 atoms): 33 s on one shared H100.", "rev-vdW-DF2 relaxation of a slab, 6 runs (64 to 74 atoms): 18 to 652 s each on 16 vCPUs (AMD EPYC, Intel Xeon).", "rev-vdW-DF2 single point on a slab, with a search for lower electronic states, 3 runs (64 to 74 atoms): 18 to 173 s each on 16 vCPUs (AMD EPYC).", "r²SCAN+rVV10 single point on a slab, with a search for lower electronic states, 2 runs (64 to 74 atoms): 67 to 227 s each on 16 vCPUs (AMD EPYC, Intel Xeon).", "optB88-vdW single point on a slab, with a search for lower electronic states, 2 runs (64 to 74 atoms): 24 to 131 s each on 16 vCPUs (AMD EPYC, Intel Xeon).", "RPBE single point on a slab, with a search for lower electronic states, 2 runs (64 to 74 atoms): 18 to 108 s each on 16 vCPUs (AMD EPYC, Intel Xeon).", "rev-vdW-DF2 force constants of an adsorbate by finite differences in the DFT code, 2 runs (74 atoms): 902 to 1,299 s each on 16 vCPUs (Intel Xeon)."]}